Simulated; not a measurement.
{"formula": "C12H5Cl2F4Hg2NO2", "space_group": "P2_1", "property": "Bader charges", "method": {"name": "r²SCAN+rVV10, with Bader's analysis of the density", "program": "our DFT code", "known_error": "In our tests on over 100 crystals, our DFT code's and VASP's mean charges of an element differed by 0.01 e in the median, and by about 0.3 e at most, in perchlorates, where our DFT code's match a calculation with all the electrons."}, "notes": ["Sites are numbered by element in the order of the structure's list, and are given only where an element's atoms differ by 0.05 e or more.", "A Bader charge is not an oxidation state: in a salt it's usually smaller, and in an alloy it also counts how the atoms share the space.", "Our own script averages the atoms' charges, and gives any maximum of the density on a bond between two like atoms of a non-metal or metalloid to those atoms.", "The values leave out spin–orbit coupling.", "The remaining notes are on the crystal's structure and ground state.", "In a crystal of molecules, the gap in r²SCAN+rVV10 was typically 35 to 45% narrower than by G₀W₀ in our tests."], "values": {"mean_charges_e": {"N": 0.36, "H": 0.09, "Hg": 0.76, "C": 0.2, "O": -0.49, "Cl": -0.51, "F": -0.68}, "charges_of_unlike_sites_e": {"C1": 0.0, "C2": -0.01, "C3": 0.21, "C4": -0.04, "C5": 0.0, "C6": -0.01, "C7": 0.57, "C8": -0.08, "C9": 0.62, "C10": -0.07, "C11": 0.63, "C12": 0.54}, "mean_basin_volumes_Å3": {"N": 7.1, "H": 6.5, "Hg": 24.1, "C": 9.7, "O": 15.4, "Cl": 28.6, "F": 15.5}}, "structure": {"cell": {"a": 6.916, "b": 7.043, "c": 15.076, "beta": 99.42}, "sites": [["N", "2a", 0.1571, 0.0044, 0.2881], ["H", "2a", 0.1015, 0.9382, 0.1114], ["H", "2a", 0.1417, 0.1751, -0.0073], ["H", "2a", 0.229, 0.5074, 0.0355], ["H", "2a", 0.2451, 0.3664, 0.3135], ["H", "2a", 0.2787, 0.6051, 0.1958], ["Hg", "2a", 0.1548, 0.1196, 0.6297], ["Hg", "2a", 0.3577, 0.6771, 0.5645], ["C", "2a", 0.1396, 0.0845, 0.1282], ["C", "2a", 0.1614, 0.2177, 0.0626], ["C", "2a", 0.1721, 0.1426, 0.2175], ["C", "2a", 0.2115, 0.4045, 0.0869], ["C", "2a", 0.2225, 0.3277, 0.2431], ["C", "2a", 0.2413, 0.4596, 0.1768], ["C", "2a", 0.2452, 0.9389, 0.8118], ["C", "2a", 0.246, 0.9078, 0.7213], ["C", "2a", 0.2976, 0.7976, 0.8753], ["C", "2a", 0.3081, 0.7315, 0.6935], ["C", "2a", 0.352, 0.6209, 0.8475], ["C", "2a", 0.3583, 0.5914, 0.7572], ["O", "2a", 0.0723, 0.8535, 0.2658], ["O", "2a", 0.2296, 0.0449, 0.3652], ["Cl", "2a", 0.0627, 0.3435, 0.5161], ["Cl", "2a", 0.4322, 0.62, 0.4213], ["F", "2a", 0.1944, 0.1083, 0.8417], ["F", "2a", 0.2967, 0.8295, 0.9625], ["F", "2a", 0.4014, 0.4833, 0.9076], ["F", "2a", 0.4227, 0.4203, 0.734]], "relaxed_in": "r²SCAN+rVV10", "starting_structure": "a measured one from the Crystallography Open Database"}, "ground_state": {"method": "r²SCAN+rVV10", "program": "our DFT code", "energy_above_hull_meV_per_atom": 435, "magnetic_order": "none"}, "run_times": {"this_property": ["Our DFT code, r²SCAN+rVV10 single point with Bader charges (56 atoms, 60 k-points): 72 s on 16 vCPUs (Intel Xeon)."]}}